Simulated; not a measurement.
{"formula": "Rb2BaPa2O7", "space_group": "I4/mmm", "property": "effective masses", "method": {"name": "r²SCAN without spin–orbit coupling or phonons, as the bare bands' conductivity masses, averaged over each edge's carriers at 300 K", "program": "The DFT code and BoltzTraP2 26.3.1"}, "notes": ["A carrier's mass is the harmonic mean over directions.", "The distance to the next band is the least at one k-point, among the states within 0.1 eV of the edge.", "A density-of-states mass gives the effective density of states at 300 K, and can lie under the conductivity mass where a band isn't parabolic.", "Values are capped at 50 mₑ. A heavier mass is only rough, and the interpolation's noise can make it far too light.", "In reality an actinide's 5f bands are much changed by spin–orbit coupling and by correlation, which are left out, so the figures for any edge that is made of them are only a rough guide.", "Coordinates of k are in the reciprocal axes of the conventional cell.", "The remaining notes are on the crystal's structure and ground state.", "Few compounds of Pa have been made, so a missing competing phase is likelier than usual.", "Where empty 5f levels set the gap, that in r²SCAN can be far narrower than a hybrid functional's, and we haven't tested it against measurement.", "With spin–orbit coupling a gap in r²SCAN is usually too narrow, so it needn't be nearer the real one than the gap without."], "caution": "Some of these results are doubtful; see the notes after them.", "values": {"electron_mass_mₑ": 16, "electron_masses_by_direction_mₑ": {"in the ab plane": 10, "along c": "over 50"}, "electron_density_of_states_mass_mₑ": 10, "effective_density_of_conduction_states_at_300_K_per_cm3": 8.3e+20, "conduction_bottom_at": "Γ", "distance_to_the_next_conduction_band_eV": 0.0, "hole_mass_mₑ": 3.7, "hole_masses_by_direction_mₑ": {"in the ab plane": 3.1, "along c": 5.8}, "hole_density_of_states_mass_mₑ": 3.2, "effective_density_of_valence_states_at_300_K_per_cm3": 1.4e+20, "valence_top_at": "zone-boundary point k = (0, 0, 1)", "distance_to_the_next_valence_band_eV": 0.1}, "structure": {"cell": {"a": 4.419, "c": 23.03}, "sites": [["Rb", "4e", 0, 0, 0.1938], ["Ba", "2a", 0, 0, 0], ["Pa", "4e", 0, 0, 0.4035], ["O", "2b", 0, 0, 0.5], ["O", "4e", 0, 0, 0.3162], ["O", "8g", 0, 0.5, 0.0858]], "relaxed_in": "r²SCAN", "starting_structure": "a calculated one from the Alexandria database"}, "ground_state": {"method": "r²SCAN", "program": "dft", "energy_above_hull_meV_per_atom": 0, "magnetic_order": "none"}, "notes_on_the_results": {"notes": ["The conduction band comes within 0.02 eV of its bottom at the zone-boundary point k = (0, 0, 1) too.", "Electrons, whose edge lies at Γ: 10.5 mₑ in the ab plane and 960 along c, with a harmonic mean of 15.7. Their band comes within 0.02 eV of that edge at the zone-boundary point k = (0, 0, 1), where the gap counts as direct. Their density-of-states mass, with all bands and valleys, is 10.3 mₑ. At the edge's own wavevector, the next band lies 0.16 eV higher. Among the states within 0.1 eV of the edge, that vertical distance falls to zero.", "With spin–orbit coupling the conduction bottom is at the zone-boundary point k = (0.5, 0.5, 0), so the electrons' masses may differ from these."], "on_the_method": {"known_error": "We have no test on bands as narrow as its electrons' and holes', whose masses depend strongly on the functional, and whose real carriers often hop as small polarons."}}, "run_times": {"this_property": ["r²SCAN single point with band energies, 3 runs (12 atoms, 49 k-points): from 5 s (bands at 7 k-points) to 15 s (bands at 35 k-points) on 4 vCPUs, summing to 27 s.", "r²SCAN single point with band energies, 4 runs (12 atoms, 49 k-points): from 13 s (bands at 108 k-points) to 25 s (bands at 320 k-points) on 16 vCPUs, summing to 64 s.", "BoltzTraP2, band interpolation and Boltzmann transport (12 atoms, 13 bands, 312 irreducible k-points): 14 s on 4 vCPUs (Intel Xeon).", "Together these used 20 vCPU-minutes."]}}